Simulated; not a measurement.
{"formula": "PrPt3B", "space_group": "P4mm", "property": "optical response and colour of a metal", "method": {"name": "r²SCAN", "program": "our DFT code", "known_error": "In our tests on 21 metals, its reflectance near 633 nm missed the measured one by 4 percentage points in the median, but by 19 to 28 in copper, TiN and AuAl₂, and in an earlier test by 38 in VN."}, "notes": ["The spectrum is that of independent particles, without local fields or spin–orbit coupling. The free electrons' damping isn't calculated, but taken as 0.1 eV. The transitions between bands are smeared by 0.1 eV, and their lifetimes, which would smooth peaks and dips, are left out.", "A reflectance is a flat surface's at normal incidence, and the colour is that of its mirror reflection in daylight. They and ε are means over polarisations. The film is free-standing and has that mean ε, and the sunlight is AM1.5G. The sphere is far smaller than the wavelength, and a value for a range is a mean over photon energy.", "The 4f electrons of Pr are held in the core, so every transition from or to them is missing.", "The lowest plasmon is taken as the first energy at which ε₁ rises through zero with an ε₂ under 2, or under 5 if that zero is sharp. The strongest peak of energy loss can lie far higher. Over 8 eV ε₁ often grazes zero, so the plasmon can be many eV wide, and another zero could have counted. Its energy hasn't been tested against measurement.", "The remaining notes are on the crystal's structure and ground state.", "Pr is calculated as trivalent, with its 4f electrons held in the core, so their moment and levels are left out. Its PAW file is pslibrary's, regenerated with an added f projector that was set by agreement with VASP.", "The ground state's values with spin–orbit coupling are our DFT code's without it, plus the changes that VASP finds in r²SCAN, since our DFT code can't add it with our PAW files that hold 4f electrons in the core."], "structure": {"cell": {"a": 4.036, "c": 5.092}, "sites": [["Pr", "1a", 0, 0, 0], ["Pt", "1b", 0.5, 0.5, 0.116], ["Pt", "2c", 0.5, 0, 0.5165], ["B", "1b", 0.5, 0.5, 0.7028]], "relaxed_in": "r²SCAN", "starting_structure": "a measured one from the Crystallography Open Database"}, "values": {"unscreened_plasma_energy_of_free_electrons_eV": 3.76, "polarisation_of_plasmon_and_onset": "none, as they are those of the mean ε", "lowest_plasmon_eV": 14.53, "interband_onset_eV": null, "reflectance_percent": {"450 nm": 56, "550 nm": 57, "633 nm": 63, "650 nm": 62}, "permittivity_at_633_nm": {"ε1": 1.5, "ε2": 36}, "interband_ε2": {"0.5 eV": 8.2, "0.75 eV": 18, "1 eV": 36, "1.25 eV": 39, "1.5 eV": 36, "2 eV": 35, "3 eV": 18, "5 eV": 6.8}, "colour_CIELAB": {"L*": 81, "a*": 4, "b*": 3, "C*": 4}, "sunlight_absorbed_by_an_opaque_piece_percent": 41, "daylight_through_a_10_nm_film_percent": 17, "width_of_hyperbolic_range_eV": 0.0, "absorption_of_a_small_sphere_in_water_um2_per_um3": {"400 to 700 nm": 12, "700 to 1350 nm": 2.9}, "mean_interband_ε2_from_800_to_2500_nm": 30}, "ground_state": {"method": "r²SCAN", "program": "our DFT code", "energy_above_hull_meV_per_atom": 0, "magnetic_order_without_4f_moments": "none"}, "notes_on_the_results": {"notes": ["The free electrons' plasma energy is 3.76 eV (3.7 across c and 3.8 along c). The mean ε₁ first rises through zero at 0.53 eV, but with an ε₂ of 19 that is too damped to count as a plasmon. The lowest zero that is sharp, or has little loss, is the plasmon at 14.53 eV.", "Up to 8 eV, the mean ε₂ of the transitions between bands has a local peak of 39 at 1.3 eV. It is already over 1 at 0.3 eV, the lowest energy that is looked at, so no onset is given. A clear window, in which it stays under 1 just above the plasmon, is looked for only where the plasmon lies under 5 eV.", "At 633 nm, by axis, ε is 5.6 + 42i across c and −6.7 + 23i along c.", "The absorption of a small sphere of it in water has no strong, clear peak between 0.5 and 5 eV, but rises to 76 μm² per μm³ by 5 eV. The sphere's plasmon needs ε₁ near −3.5 and a small ε₂.", "From 5.35 eV to 6.58 eV, ε₁ is negative for one polarisation and positive for another, and that is the widest of several such stretches. But to count as hyperbolic it has to be larger in size than ε₂ in both, and no such range is 0.05 eV wide. Within that stretch it comes nearest at 6.02 eV, where ε is −0.68 + 5.3i across c and 0.69 + 5.5i along c."]}, "run_times": {"this_property": ["Our DFT code, r²SCAN single point with independent-particle optics (5 atoms, 720 k-points, 46 empty bands): 12 min on 4 vCPUs (AMD EPYC)."]}}